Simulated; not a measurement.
{"formula": "Cs2KAgF6", "space_group": "Fm-3m", "property": "band gap and magnetic moments under pressure", "method": {"name": "r²SCAN, from cells of slightly less and more volume with the shape and atoms relaxed, at 0 K", "program": "dft", "known_error": "In our tests of r²SCAN on nine mostly stiff crystals without moments, the gap's dE/d ln V was on average 1.0 eV from the measured one and its dE/dP 7 meV per GPa, though a soft crystal's error per GPa can be many times that, and those tests say nothing of a magnet's slopes."}, "notes": ["The remaining notes are on the crystal's structure and ground state.", "r²SCAN can choose the wrong magnetic order, or give one to a crystal that really has none."], "caution": "Some of these results are doubtful; see the notes after them.", "structure": {"cell": {"a": 9.211}, "sites": [["Cs", "8c", 0.25, 0.25, 0.25], ["K", "4a", 0, 0, 0], ["Ag", "4b", 0.5, 0.5, 0.5], ["F", "24e", 0.2745, 0, 0]], "relaxed_in": "r²SCAN", "starting_structure": "a measured one from the Crystallography Open Database"}, "values": {"gap_slope_with_pressure_meV_per_GPa": 9.7, "gap_slope_with_log_volume_eV": -0.36, "least_direct_gap_slope_with_log_volume_eV": -0.36, "log_moment_slope_with_log_volume": 0.05, "hydrostatic_bulk_modulus_GPa": 37.1}, "ground_state": {"method": "r²SCAN", "program": "dft", "energy_above_hull_meV_per_atom": 0, "band_gap_eV": 1.54, "magnetic_order": "antiferromagnetic"}, "notes_on_the_results": {"notes": ["With 2% less and more volume (steps of 0.02 in ln V), and the shape and atoms relaxed, in the same magnetic order, the pressure changes by +0.78 and −0.70 GPa, which is a bulk modulus of 37.1 GPa.", "The r²SCAN gap changes by +7 meV when squeezed and by −7 meV when stretched, so dE/d ln V is −0.36 eV and dE/dP is 9.7 meV per GPa.", "The gap stays direct, so the least direct gap has nearly the same slope.", "The integral of the spin density's size, which is 0.22 μB per atom, changes by −0.10% when squeezed and by +0.10% when stretched, so d ln m/d ln V is 0.05.", "A slope of under 1 eV in the volume is within the method's error, so even its sign is unsure.", "The remaining notes are on the crystal's structure and ground state.", "Without a U, the gap in r²SCAN of a compound with moments on an open d shell can be several times too narrow."]}, "run_times": {"this_property": ["r²SCAN relaxation in a fixed cell, 5 runs (20 atoms, 108 k-points, spin-polarised): from 12 s (2 steps) to 18 s (3 steps) on 16 vCPUs, summing to 71 s.", "r²SCAN single point with band energies, 3 runs (20 atoms, 108 k-points, bands at 27 k-points, spin-polarised): 17 to 22 s each on 16 vCPUs, summing to 56 s.", "Together these used 34 vCPU-minutes."]}}